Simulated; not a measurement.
{"formula": "PuHgInSb", "space_group": "Pmmm", "property": "Bader charges", "method": {"name": "r²SCAN+rVV10, with Bader's analysis of the density", "program": "our DFT code", "known_error": "In our tests on over 100 crystals, our DFT code's and VASP's mean charges of an element differed by 0.01 e in the median, and by about 0.3 e at most, in perchlorates, where our DFT code's match a calculation with all the electrons."}, "notes": ["A Bader charge is not an oxidation state: in a salt it's usually smaller, and in an alloy it also counts how the atoms share the space.", "Our own script averages the atoms' charges, and gives any maximum of the density on a bond between two like atoms of a non-metal or metalloid to those atoms.", "Electrons between the atoms, as in an electride, count as an atom's unless the density has a maximum there.", "The values leave out spin–orbit coupling.", "The remaining notes are on the crystal's structure and ground state.", "A partly filled 5f shell has several states in r²SCAN, and a calculation can end in one that is up to 0.1 eV per atom above the lowest, with another gap and another ranking of the magnetic orders. In our tests, r²SCAN's volumes for metals with moments on plutonium ran from 6% too small to 10% too large.", "The ground state's moments on plutonium are the spins alone, without the orbital moments that spin–orbit coupling brings. The real moments on plutonium, and their order, may be quite different, and in many such metals they vanish.", "DFT can miss strong correlation in the 5f bands of plutonium, so the real states at the Fermi level may be quite different.", "r²SCAN+rVV10 can give a metal moments that are too large, or that the real one lacks, and can choose the wrong order."], "structure": {"cell": {"a": 4.374, "b": 4.562, "c": 4.976}, "sites": [["Pu", "1a", 0, 0, 0], ["Hg", "1d", 0.5, 0, 0.5], ["In", "1g", 0, 0.5, 0.5], ["Sb", "1f", 0.5, 0.5, 0]], "relaxed_in": "r²SCAN+rVV10", "starting_structure": "a calculated one from the Alexandria database"}, "values": {"mean_charges_e": {"Pu": 1.23, "Hg": -0.56, "In": 0.08, "Sb": -0.75}, "mean_basin_volumes_Å3": {"Pu": 22.0, "Hg": 25.6, "In": 23.0, "Sb": 28.7}}, "ground_state": {"method": "r²SCAN+rVV10", "program": "our DFT code", "energy_above_hull_meV_per_atom": 0, "magnetic_order": "antiferromagnetic"}, "run_times": {"this_property": ["Our DFT code, r²SCAN+rVV10 single point with Bader charges (8 atoms, 432 k-points, spin-polarised): 34 s on 16 vCPUs (Intel Xeon)."]}}